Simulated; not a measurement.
{"formula": "In2HfTeO8", "space_group": "Cmmm", "property": "dielectric response", "method": {"name": "r²SCAN perturbation theory, at 0 K", "program": "dft", "known_error": "In our tests against measurements, in r²SCAN, electronic permittivities under 5, in transition metals' compounds, were typically 10% off (4 crystals), and static ones under 20 were 4% off (85, mostly measured at room temperature)."}, "notes": ["The indices and the reflectance, at normal incidence, hold well below the gap and above the vibrations, and the polarisability is by Clausius and Mossotti's relation. A single permittivity is a mean over directions, and the single index and the reflectance follow from the mean electronic permittivity. The principal indices are listed lowest first, and the birefringence is their spread.", "Tensors have x along a and y in the plane of a and b, and a Born tensor is that of the atom at its site's listed position, with a row for each direction of the field. An element's sites are numbered in the structure's order.", "The listed frequencies are harmonic, at Γ and transverse, with each degenerate set given once. Stability away from Γ wasn't calculated.", "The values leave out spin–orbit coupling.", "The remaining notes are on the crystal's structure and ground state.", "The gap of an oxide of Zn, Cd, In or tetravalent Sn in r²SCAN is often half the real one."], "caution": "Some of these results are doubtful; see the notes after them.", "structure": {"cell": {"a": 6.725, "b": 6.937, "c": 6.439}, "sites": [["In", "4k", 0, 0, 0.2502], ["Hf", "2b", 0.5, 0, 0], ["Te", "2c", 0.5, 0, 0.5], ["O", "4g", 0.2008, 0, 0], ["O", "4h", 0.2139, 0, 0.5], ["O", "8n", 0, 0.3179, 0.2703]], "relaxed_in": "r²SCAN", "starting_structure": "a calculated one from the Alexandria database"}, "values": {"static_permittivity": 19.5, "electronic_permittivity": 4.19, "ionic_permittivity": 15.3, "refractive_index": 2.05, "principal_refractive_indices": [1.946, 2.084, 2.11], "birefringence": 0.164, "reflectance_below_the_gap": 0.118, "electronic_polarisability_Å3_per_formula_unit": 18.5, "static_permittivity_tensor": [[13.6, 0, 0], [0, 30.2, 0], [0, 0, 14.9]], "electronic_permittivity_tensor": [[4.34, 0, 0], [0, 3.79, 0], [0, 0, 4.45]], "born_charges_e": [{"site": "In", "mean": 3.61, "tensor": [[3.65, 0, 0], [0, 3.72, 0], [0, 0, 3.48]]}, {"site": "Hf", "mean": 5.43, "tensor": [[6.24, 0, 0], [0, 3.52, 0], [0, 0, 6.51]]}, {"site": "Te", "mean": 5.25, "tensor": [[5.56, 0, 0], [0, 4.23, 0], [0, 0, 5.95]]}, {"site": "O1", "mean": -2.46, "tensor": [[-3.88, 0, 0], [0, -1.39, 0], [0, 0, -2.1]]}, {"site": "O2", "mean": -2.06, "tensor": [[-3.1, 0, 0], [0, -1.19, 0], [0, 0, -1.9]]}, {"site": "O3", "mean": -2.21, "tensor": [[-1.28, 0, 0], [0, -2.5, -0.2], [0, 0.1, -2.85]]}], "infrared_active_frequencies_cm-1": [54, 117, 176, 181, 198, 219, 260, 274, 341, 415, 465, 503, 511, 555, 572, 624, 667], "permittivity_that_each_adds": [5.95, 0.72, 0.45, 1.31, 0.85, 0.86, 0.81, 0.11, 0.8, 1.92, 0.18, 0.0, 0.54, 0.0, 0.38, 0.43, 0.03], "other_optical_frequencies_cm-1": [104, 111, 138, 236, 263, 291, 293, 382, 425, 438, 526, 562, 596, 615, 725, 772], "highest_polar_longitudinal_frequency_cm-1": 782}, "ground_state": {"method": "r²SCAN", "program": "dft", "energy_above_hull_meV_per_atom": 78, "magnetic_order": "none"}, "notes_on_the_results": {"notes": ["The k-mesh may be coarse for the vibrations. It wasn't refined further, since a small error in their forces would change the static permittivity by under 4%.", "Of the 15.3 that the ions add to the mean permittivity, 5.95 comes from the vibration at 54 cm⁻¹ (kinetic energy 61% Hf, 19% O and 18% Te), 1.92 from that at 415 cm⁻¹ (70% O and 22% Te) and 1.31 from that at 181 cm⁻¹ (75% O and 12% In). The polar vibrations' mean frequency, weighted by what each adds and taken over inverse squares, is 84 cm⁻¹.", "The lowest optical vibration's kinetic energy is 61% Hf, 19% O and 18% Te, and the highest one's 100% O.", "The structure's symmetry forbids piezoelectricity."]}, "run_times": {"this_property": ["r²SCAN DFPT Γ-point phonons, permittivity and Born charges with their ground state (12 atoms, 96 k-points, further k-points of its own for the field's response): 57 s on 16 vCPUs (Intel Xeon)."]}}